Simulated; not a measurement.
{"formula": "KMgP3O9", "space_group": "P-6c2", "property": "point defect", "of": {"defect": "Mg on K's site"}, "method": {"name": "DD-RSH-CAM supercell at one k-point, with the atoms held where r²SCAN left them after a search in PBEsol, and corrected for its size", "program": "VASP 6.6.1, with our DFT code for the band gap and the permittivities, and pydefect 0.10.1 for the correction"}, "notes": ["Charges from +1 to −1 were calculated, in a supercell of 84 atoms whose images lie 9.8 Å apart. There, at one mean-value k-point, away from Γ, VASP relaxed ten defect structures with PBEsol, and then, with r²SCAN, the best at each charge that the defect held. A relaxation stops, often at its first step in the second functional, once it is predicted to gain under 4 meV more in the first or 8 meV in the second, and that gain is counted. One that runs out of steps may have up to 50 meV left. The size correction (after Kumagai and Oba) uses a static permittivity of 4.9 to 5.3 by axis.", "Only the nearest neighbours are listed, so longer bonds may be left out.", "The remaining notes are on the crystal's structure and ground state.", "A real form can lie above another if it is made at high pressure or temperature. DFT can also misrank two forms, as r²SCAN puts rutile above anatase, and hcp Co above bcc.", "The gap in r²SCAN is typically 20 to 30% too narrow, by our tests."], "caution": "Some of these results are doubtful; see the notes after them.", "values": {"host_band_gap_eV": 10.13, "stable_charges": [1, 0, -1], "transition_levels": [{"charges": "+1/0", "above_valence_band_eV": 7.11, "below_conduction_band_eV": 3.02}, {"charges": "0/-1", "above_valence_band_eV": 8.2, "below_conduction_band_eV": 1.93}]}, "structure": {"cell": {"a": 6.623, "c": 9.822}, "sites": [["K", "2a", 0, 0, 0], ["Mg", "2c", "1/3", "2/3", 0], ["P", "6k", 0.4416, 0.049, 0.25], ["O", "6k", 0.4275, 0.2839, 0.25], ["O", "12l", 0.0741, 0.4115, 0.12]], "relaxed_in": "r²SCAN", "starting_structure": "a measured one from the Crystallography Open Database"}, "ground_state": {"method": "r²SCAN", "program": "our DFT code", "energy_above_hull_meV_per_atom": 6, "magnetic_order": "none"}, "notes_on_the_results": {"notes": ["VASP then ran DD-RSH-CAM on three of the defect's structures and on the perfect cell, with the atoms held. Those are the states that were stable in r²SCAN or might become so, and the hybrid hasn't tested any other charge. The valence-band top is the perfect cell's highest level, moved by r²SCAN's step from its k-point to the true top, and the gap of 10.1 eV is DD-RSH-CAM's by our DFT code. DD-RSH-CAM's share of exact exchange falls from 100% at short range to 43% at long range, which is the inverse of the crystal's electronic permittivity, and is half way between at 0.3 Å.", "As the Fermi level rises through the gap, the defect's charge goes from +1 to 0, then −1. (+1/0) lies 7.11 eV above the valence-band top and 3.02 eV below the conduction-band bottom. (0/−1) lies 8.20 eV above the valence-band top and 1.93 eV below the conduction-band bottom.", "Counting from the valence-band top, the study from r²SCAN's energies, in HSE06's gap of 7.0 eV, has (+1/0) at 5.74 eV; (0/−1) at 6.35 eV. That puts (+1/0) 1.28 eV and (0/−1) 0.67 eV below HSE06's conduction-band bottom.", "At a charge of +1, it has 6 O at 2.23 to 2.44 Å, where K had 6 O at 2.78 Å. At a charge of 0, with one unpaired electron and 62% of the atoms' spin on one Mg, it has 3 O at 2.10 to 2.49 Å, where K had 6 O at 2.78 Å (of which 3 O are now 3.25 to 3.45 Å away), and lies 0.7 Å off the site. At a charge of −1, it has 12 O at 3.00 to 3.49 Å, where K had 12 O at 2.78 to 3.50 Å.", "At a charge of +1, DD-RSH-CAM leaves a force of 0.7 eV/Å, net of any in the perfect cell, on an atom, so that state might gain up to some tenths of an eV by relaxing.", "In the study in r²SCAN, the last electron at a charge of −1 is bound hardly more deeply, if at all, than one that traps itself in the perfect crystal, which gains 1.30 eV with its self-interaction avoided. So it may belong or pass to the host, and that charge may not be stable. In our tests on nine oxides of Zn, Cd or main-group metals, DD-RSH-CAM's gap was always wider than the measured one, by 0.7 eV on average. So this gap may be too wide, and levels may lie nearer one edge or both than is given.", "The remaining notes are on the crystal's structure and ground state.", "The crystal lies 6 meV per atom above another structure of this formula, one from our own calculations in space group R3."], "on_the_method": {"known_error": "This sort of defect wasn't checked systematically, but donors' levels deeper than 0.1 eV were 0.4 eV from measured ones on average, and anion vacancies' 0.2 eV."}}, "run_times": {"this_property": ["Our DFT code, r²SCAN DFPT permittivity and Born charges with their ground state (28 atoms, 48 k-points, further k-points of its own for the field's response): 17 s on 16 vCPUs (AMD EPYC).", "Our DFT code, RPA@r²SCAN dielectric matrix at one q-point with its ground state (28 atoms, 4 k-points, 1,556 empty bands, 150 eV screening cutoff): 70 s on 16 vCPUs (Intel Xeon).", "Our DFT code, DD-RSH-CAM single point (28 atoms, 18 k-points): 42 s on 16 vCPUs (AMD EPYC).", "Our DFT code, DD-RSH-CAM's screened stand-in single point with band energies (28 atoms, 18 k-points, bands at 1 k-point): 60 s on 16 vCPUs (AMD EPYC).", "Our DFT code, r²SCAN single point (28 atoms, 48 k-points): 18 s on 4 vCPUs (AMD EPYC).", "Our DFT code, HSE06 single point with band energies (28 atoms, 18 k-points, bands at 1 k-point): 48 s on 16 vCPUs (AMD EPYC).", "Our DFT code, r²SCAN single point with band energies (28 atoms, 75 k-points, bands at 4 k-points): 18 s on 4 vCPUs (AMD EPYC).", "Our DFT code, r²SCAN DFPT Γ-point phonons, permittivity and Born charges with their ground state (28 atoms, 48 k-points, further k-points of its own for the field's response): 70 s on 16 vCPUs (AMD EPYC).", "pydefect, finite-size charge corrections, 11 runs: 2 s each on 4 vCPUs (AMD EPYC), summing to 22 s.", "Its runs, timed or not, include those on the perfect crystal, and the semilocal search for the defect's structures."]}}